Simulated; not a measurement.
{"formula": "NaLiCeCl6", "space_group": "P-31c", "property": "band gap", "method": {"name": "HSE06, without phonons or spin–orbit coupling, but for the values that name the coupling", "program": "dft", "known_error": "In our three tests on gaps that end in an empty f level, HSE06 without spin–orbit coupling lay 0 to 1.1 eV above the measured optical gap."}, "structure": {"cell": {"a": 6.582, "c": 12.139}, "sites": [["Na", "2b", 0, 0, 0], ["Li", "2c", "1/3", "2/3", 0.25], ["Ce", "2d", "2/3", "1/3", 0.25], ["Cl", "12i", 0.0081, 0.3545, 0.1293]], "relaxed_in": "r²SCAN+rVV10", "starting_structure": "a calculated one from the Alexandria database"}, "values": {"band_gap_eV": 3.18, "gap_type": "direct", "valence_top_at": "M", "conduction_bottom_at": "M", "least_direct_gap_eV": 3.18, "band_gap_with_spin_orbit_eV": 3.09}, "ground_state": {"method": "r²SCAN+rVV10", "program": "dft", "energy_above_hull_meV_per_atom": 4, "band_gap_eV": 1.83, "magnetic_order": "none"}, "notes_on_the_results": {"notes": ["The gap with spin–orbit coupling is HSE06's, less the 0.09 eV that the coupling takes from the gap in r²SCAN on this structure."]}, "run_times": {"this_property": ["HSE06 single point with band energies (18 atoms, 32 k-points, bands at 1 k-point): 91 s on 16 vCPUs (Intel Xeon).", "r²SCAN single point, 2 runs (18 atoms): 15 s (32 k-points) and 20 s (108 k-points) on 4 vCPUs (Intel Xeon).", "r²SCAN single point with band energies, 3 runs (18 atoms, 32 k-points): from 9 s (bands at 30 k-points) to 12 s (bands at 42 k-points) on 16 vCPUs (Intel Xeon), summing to 31 s.", "r²SCAN+SOC single point with band energies (18 atoms, 32 k-points, with a search for the band edges over many further k-points): 24 s on 16 vCPUs (Intel Xeon).", "Together these used 41 vCPU-minutes.", "Of these, the runs added for a study of the band edges with spin–orbit coupling (methods run: r²SCAN, r²SCAN+SOC) used 17 vCPU-minutes.", "A calculation may also rest on runs that weren't added for it."]}}